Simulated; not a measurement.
{"formula": "LaPdTl", "space_group": "P-62m", "property": "surface energy and work function", "of": {"face": "(1 0 -1 0)", "termination": "half a plane of LaPdTl, with Tl at 1.78 Å beneath it as cut"}, "method": {"name": "r²SCAN on a slab", "program": "dft", "known_error": "In our r²SCAN tests, work functions were 0.2 eV too low on average and up to 0.7 (37 faces of 16 crystals), and five elements' mean surface energies within 21% of measurement; compounds' are untested."}, "notes": ["The surface stress is rough: in our test on one face of a metal, it went from 0.8 to 1.9 N/m with the mesh and the thickness.", "The cut leaves half of one plane on each side, and a face that ends in a whole plane can have very different values.", "The cut breaks 12.5 La–Pd (3.14 to 3.26 Å), 12.5 La–Tl (3.49 Å), 9.4 Pd–Tl (2.87 to 3.01 Å) and 6.2 Tl–Tl (3.55 Å) bonds per nm², for the two new faces together.", "The slab is bare and stoichiometric. A learned potential (PET-OMat) chose its cut and starting positions, from which r²SCAN relaxed it. A reconstruction may have been missed, and no other thickness was tried.", "The values leave out spin–orbit coupling."], "values": {"surface_energy_J_per_m2": 1.01, "work_function_eV": 3.5, "tensile_surface_stress_averaged_over_directions_N_per_m": 0.8, "outer_atoms_move_out_from_slab_middle_A": {"Pd": -0.4, "Tl": 0.18, "La": -0.3}}, "structure": {"cell": {"a": 7.977, "c": 4.021}, "sites": [["La", "3f", 0.409, 0, 0], ["Pd", "1a", 0, 0, 0], ["Pd", "2d", "1/3", "2/3", 0.5], ["Tl", "3g", 0.7428, 0, 0.5]], "relaxed_in": "r²SCAN", "starting_structure": "a measured one from the Crystallography Open Database", "slab": {"atoms": 36, "thickness_A": 13.8, "surface_cell": {"a": 4.02, "b": 15.95, "gamma": 90.0}}}, "ground_state": {"method": "r²SCAN", "program": "dft", "energy_above_hull_meV_per_atom": 0, "magnetic_order": "none"}, "notes_on_the_results": {"notes": ["Another cut of this face gives 1.03 J/m², as the mean of its two sides."]}, "run_times": {"this_property": ["The learned potential PET-OMat, first guess at the structure, which DFT may not use (9 atoms): 13 s on 4 vCPUs (AMD EPYC).", "The learned potential PET-OMat, screening and relaxations of candidate slabs, 3 runs (at most 112 atoms): from 44 s (1 face) to 3.5 min (10 faces) on 16 vCPUs (AMD EPYC), summing to 5.0 min.", "r²SCAN relaxation in a fixed cell, 5 runs (cell with vacuum): from 36 s (18 atoms, 45 k-points, 5 steps) to 8.7 min (72 atoms, 15 k-points, 6 steps) on 16 vCPUs (AMD EPYC), summing to 14 min.", "r²SCAN single point, 7 runs: from 26 s (27 atoms, 49 k-points, cell with vacuum) to 7.0 min (72 atoms, 28 k-points, cell with vacuum) on 16 vCPUs (AMD EPYC), summing to 16 min.", "r²SCAN single point, 3 runs (9 atoms): from 44 s (833 k-points) to 2.6 min (1,127 k-points) on 4 vCPUs (AMD EPYC), summing to 5.7 min.", "Together these used 9.6 vCPU-hours.", "These runs were for 5 cuts of its faces together."]}}